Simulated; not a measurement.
{"formula": "CsSmCdSe3", "space_group": "Cmcm", "property": "relaxed structure and formation energy", "method": {"name": "r²SCAN+rVV10", "program": "our DFT code", "known_error": "On compounds with a large volume per atom in our tests, it missed measured formation enthalpies by 0.06 eV per atom and volumes by 1.7% on average. Its competing phases and elements may have used one too. Put on one zero, their energies agreed within 0.13 meV per atom in nine of ten, but about one magnetic run in fifty ended in another state."}, "notes": ["A learned potential took the relaxation's first steps, and DFT finished it. No distortion of lower symmetry was looked for, except any that an order of spins or orbitals brings, so the crystal may be unstable against one.", "The hull is built from a list of measured and predicted phases of these elements, in the same method. Most of those were relaxed by a learned potential and then loosely by DFT, which in a few left the potential's cell as it was.", "A label such as Se1 counts that element's sites, in the structure's order.", "The formation energy is relative to bcc Cs, rhombohedral Sm, hcp Cd and trigonal Se.", "Our list of phases has no other structure of this formula, so none was compared.", "Sm is calculated as trivalent, with its 4f electrons held in the core, so their moment and levels are left out. Its PAW file is pslibrary's, regenerated with an added f projector that was set by agreement with VASP.", "Holding 4f in the core leaves false steps in formation energy from one lanthanide to the next. The energy above the hull mostly cancels these steps. A frozen 4f shell overstates the lanthanides' contraction. In our r²SCAN tests against measured cells, insulators' volumes were typically 2% too large with Pr or Nd and 1 to 2% too small with Dy to Tm, against 0.5% too large with Y, La or Lu. Sm's empty 4f level may really lie below the conduction band, and narrow the gap.", "The gap in r²SCAN+rVV10 is usually too narrow, unless a real 4f level lies inside it."], "values": {"formation_energy_eV_per_atom": -1.613, "energy_above_hull_meV_per_atom": 0, "band_gap_eV": 2.56, "gap_is_direct": true, "least_direct_gap_eV": 2.56, "density_g_per_cm3": 5.5, "volume_Å3_per_atom": 31.81, "magnetic_order_without_4f_moments": "none", "dimensions_of_bonding": 3, "is_polar": false, "nearest_neighbours_Å": {"Cd–Se": 2.6, "Sm–Se": 2.95, "Cs–Se": 3.6}, "neighbours": {"Cs": "8 Se (2 at 3.60, 4 at 3.78 and 2 at 3.85 Å)", "Sm": "6 Se (4 at 2.95 and 2 at 2.96 Å) [SmSe₆ octahedron, angles 86 to 94°]", "Cd": "4 Se (2 at 2.60 and 2 at 2.69 Å) [CdSe₄ tetrahedron, angles 106 to 121°]", "Se1": "2 Cd at 2.69 Å (106° apart), 2 Sm at 2.96 Å and 2 Cs at 3.60 Å", "Se2": "1 Cd at 2.60 Å, 2 Sm at 2.95 Å and 3 Cs (2 at 3.78 and 1 at 3.85 Å)"}, "shortest_distances_of_other_pairs_Å": {"Sm–Cd": 3.6}, "lowest_mixture_of_other_formulas": [{"formula": "CsSmSe2", "space_group": "R-3m", "share_of_atoms": 0.667, "formation_energy_eV_per_atom": -2.04, "structure_is_by_analogy": true}, {"formula": "CdSe", "space_group": "P6_3mc", "share_of_atoms": 0.333, "formation_energy_eV_per_atom": -0.726, "structure_is_from": "the Materials Project"}], "energy_above_that_mixture_meV_per_atom": -10}, "measured": ["Measured at 153 K: a = 4.300 Å, b = 15.779 Å and c = 11.201 Å (Mitchell et al., Inorganic Chemistry, 2003; COD 4313791). The relaxed volume is 0.5% larger. In the measured cell, the relaxed fractional coordinates put every atom within 0.02 Å of its measured place.", "Measured: band gap 2.47 eV (single crystal, (010) face).", "Measured: band gap 2.45 eV (single crystal, (001) face).", "Measured: density 5.529 g/cm³ (orthorhombic, 153 K, calculated from X-ray cell).", "Measured: volume 31.66 Å³/atom (153 K, diffraction)."], "structure": {"cell": {"a": 4.306, "b": 15.795, "c": 11.225}, "sites": [["Cs", "4c", 0, 0.2572, 0.25], ["Sm", "4a", 0, 0, 0], ["Cd", "4c", 0, 0.5419, 0.25], ["Se", "4c", 0, 0.9399, 0.25], ["Se", "8f", 0, 0.3771, 0.5483]], "relaxed_in": "r²SCAN+rVV10", "before_relaxation": {"source": "a measured one from the Crystallography Open Database", "space_group": "Cmcm", "cell": {"a": 4.3, "b": 15.779, "c": 11.201}, "sites": [["Cs", "4c", 0, 0.2575, 0.25], ["Sm", "4a", 0, 0, 0], ["Cd", "4c", 0, 0.5407, 0.25], ["Se", "4c", 0, 0.9397, 0.25], ["Se", "8f", 0, 0.3783, 0.5488]]}}, "notes_on_the_results": {"notes": ["Through its 6 Se, Sm shares edges with 2 Sm and 4 Cd, and corners with 2 Sm (Sm–Se–Sm 143°). Through its 4 Se, Cd shares edges with 4 Sm, and corners with 2 Cd (Cd–Se–Cd 106°). That count leaves out Cs.", "The relaxed crystal is itself among the listed phases, one from the Materials Project, and the Materials Project or the COD lists a sample in its space group.", "No moments survive from a start with parallel spins.", "The band gap is direct, at Γ. The conduction bands are as low at the zone-boundary point k = (0, 1, 0), to within 0.01 eV. Here k is in the reciprocal axes of the conventional cell."]}, "run_times": {"relaxation_and_ground_state": ["Our DFT code, r²SCAN+rVV10 single point, 2 runs (12 atoms): 13 s (24 k-points, spin-polarised) and 29 s (120 k-points) on 4 vCPUs.", "Our DFT code, r²SCAN+rVV10 relaxation (12 atoms, 24 k-points, 6 steps): 38 s on 4 vCPUs (Intel Xeon).", "Our DFT code, r²SCAN+rVV10 single point with band energies (12 atoms, 24 k-points, bands at 49 k-points): 8 s on 16 vCPUs (AMD EPYC).", "Our DFT code, r²SCAN+rVV10 single point with band energies (12 atoms, 24 k-points, bands at 8 k-points): 11 s on 4 vCPUs (AMD EPYC).", "Together these used 8.2 vCPU-minutes."]}}